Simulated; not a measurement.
{"formula": "PdCuGa6", "space_group": "C2/m", "property": "electric field gradients and quadrupole couplings", "method": {"name": "r²SCAN", "program": "our DFT code", "known_error": "In our tests on 74 crystals, 83 quadrupole couplings of various elements lay typically 10% from the measured ones, and within 25% four times in five, though small ones can be far off."}, "notes": ["The gradients are for atoms at rest. Vzz is the tensor's principal value of largest size. A coupling is the size of eQVzz/h, for the isotope's tabulated quadrupole moment Q (Stone, IAEA, INDC(NDS)-0833, 2021). A site's number counts its element's sites in the structure's order.", "The gradient at Pd is what is left of large parts that cancel. In our repeats of gradients over 0.3 × 10²¹ V/m² that passed our other checks, our DFT code's and VASP's sizes differed by over a quarter at 3 of 36 sites of Pd and 12 of 55 of Pt."], "caution": "Some of these results are doubtful; see the notes after them.", "values": {"sites": {"Pd": {"Vzz_1e21_V_per_m2": -2.58, "asymmetry": 0.33, "isotope": "105Pd", "quadrupole_coupling_size_MHz": 41.2, "highest_NQR_line_MHz": 12.1}, "Cu": {"Vzz_1e21_V_per_m2": -3.0, "asymmetry": 0.21, "Vzz_axis": "towards a neighbouring Pd", "isotope": "63Cu", "quadrupole_coupling_size_MHz": 15.9, "highest_NQR_line_MHz": 8.03}, "Ga1": {"Vzz_1e21_V_per_m2": 13.6, "asymmetry": 0.31, "isotope": "69Ga", "quadrupole_coupling_size_MHz": 56.2, "highest_NQR_line_MHz": 28.5}, "Ga2": {"Vzz_1e21_V_per_m2": 4.82, "asymmetry": 0.68, "isotope": "69Ga", "quadrupole_coupling_size_MHz": 19.9, "highest_NQR_line_MHz": 10.7}}}, "structure": {"cell": {"a": 4.333, "b": 11.616, "c": 5.353, "beta": 89.69}, "sites": [["Pd", "2a", 0, 0, 0], ["Cu", "2c", 0, 0, 0.5], ["Ga", "4i", 0.4971, 0, 0.7452], ["Ga", "8j", 0.095, 0.1934, 0.252]], "relaxed_in": "r²SCAN", "starting_structure": "a calculated one from the Alexandria database"}, "ground_state": {"method": "r²SCAN", "program": "our DFT code", "energy_above_hull_meV_per_atom": 57, "magnetic_order": "none"}, "notes_on_the_results": {"notes": ["By Löwdin's projections, Cu's d orbitals hold 9.69 electrons, and dxy + dx²−y² − (dxz + dyz)/2 − dz² is −0.02, with z along the axis of Vzz. These counts move charge from anions to cations, so they compare only between sites with like neighbours, and to about 0.03 electron. A positive imbalance makes Vzz more positive, but uneven p orbitals, which aren't counted, often outweigh it.", "At Pd, Ga1 and Ga2, a coarser mesh of k-points may change the gradient by up to a quarter, or by 0.04 × 10²¹ V/m² where it is small."]}, "run_times": {"this_property": ["Our DFT code, r²SCAN single point with electric field gradients, 2 runs (8 atoms): 22 s (1,440 k-points) and 38 s (2,940 k-points) on 16 vCPUs (AMD EPYC).", "Our DFT code, r²SCAN single point (8 atoms, 756 k-points): 16 s on 16 vCPUs (AMD EPYC).", "Together these used 20 vCPU-minutes."]}}